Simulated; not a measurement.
{"formula": "Nb6FeNi", "space_group": "Pm-3", "property": "magnetocrystalline anisotropy and orbital moments", "method": {"name": "r²SCAN with spin–orbit coupling, by second variation with a local stand-in for r²SCAN's exchange–correlation kernel in the spins' response", "program": "dft", "known_error": "We haven't tested its orbital moments against measurements."}, "notes": ["In the calculated order, spins are opposed in all of the Fe–Fe pairs at 5.09 Å and in none at 7.19 Å. The real crystal's pattern can be another.", "Orbital moments are means over a site's atoms, within atomic spheres, in second variation, and positive where parallel to the atom's spin.", "The finest k-mesh has 216 points, with 148 empty bands and a smearing of 0.1 eV.", "The remaining notes are on the crystal's structure and ground state.", "r²SCAN puts the magnetic metals Cr, Fe and Co too low in energy beside many of their compounds, so one that has been made can seem unstable, most of all where that element is among its competing phases.", "r²SCAN can give a metal moments that are too large, or that the real one lacks, and can choose the wrong order."], "values": {"anisotropy_constant_MJ_per_m3": null, "orbital_moments_μB": {"spins along a": {"Fe": 0.05}}}, "structure": {"cell": {"a": 5.088}, "sites": [["Nb", "6f", 0.2491, 0, 0.5], ["Fe", "1a", 0, 0, 0], ["Ni", "1b", 0.5, 0.5, 0.5]], "relaxed_in": "r²SCAN", "starting_structure": "a guess, made by putting other elements into another crystal's structure, and relaxing or resizing it with learned potentials"}, "ground_state": {"method": "r²SCAN", "program": "dft", "energy_above_hull_meV_per_atom": 56, "magnetic_order": "antiferromagnetic"}, "notes_on_the_results": {"notes": ["Spin–orbit coupling is added to the collinear state by second variation. In r²SCAN the spin moments within atomic spheres are Fe ±2.45 μB.", "The crystal and its order are cubic, so to second order in the coupling no direction is favoured. The fourth-order constant that is left isn't calculated. In a metal it is usually some hundredths of a MJ/m³, but can be much more where an atom has a large orbital moment."]}, "run_times": {"this_property": ["r²SCAN single point with force-theorem magnetic anisotropy (16 atoms, 6×6×6 k-mesh, spin-polarised): 27 s on 16 vCPUs (AMD EPYC)."]}}